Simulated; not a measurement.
{"formula": "La3AlSi2", "space_group": "Pnma", "property": "magnetic ground state among collinear orders", "method": {"name": "r²SCAN", "program": "dft", "known_error": "On metals with no moment on V to Ni or in an f shell in our tests, it told rightly whether a magnet has a net moment or is an antiferromagnet in 4 of 7, gave moments to 7 of 18 that have no magnetic order, and made weak magnets' moments several times too large. Its competing phases and elements may have used any of our builds. Put on one zero, their energies agreed within 0.13 meV per atom in nine of ten, but about one magnetic run in fifty ended in another state."}, "notes": ["The moments are spins alone, and a site's is that within a sphere whose radius is about 0.4 of its atom's shortest bond.", "A label such as La1 counts that element's sites, in the structure's order.", "r²SCAN can give a metal moments that are too large, or that the real one lacks, and can choose the wrong order."], "caution": "Some of these results are doubtful; see the notes after them.", "structure": {"cell": {"a": 12.278, "b": 4.293, "c": 12.354}, "sites": [["La", "4c", 0.0629, 0.25, 0.1145], ["La", "4c", 0.1899, 0.25, 0.7962], ["La", "4c", 0.3803, 0.25, 0.0622], ["Al", "4c", 0.1374, 0.25, 0.3653], ["Si", "4c", 0.3035, 0.25, 0.4846], ["Si", "4c", 0.4613, 0.25, 0.8179]], "relaxed_in": "r²SCAN", "starting_structure": "a calculated one from the Alexandria database"}, "values": {"magnetic_order": "antiferromagnetic", "kind_of_order_is_decided_in_this_method": false, "net_moment_μB_per_formula_unit": 0.0, "site_moments_μB": {"La1": [0.18, -0.18], "La2": [0.12, -0.12], "La3": [0.04, -0.04]}, "list_of_orders": [{"order": "the ground state's order (spins opposed in all of the La1–La1 pairs at 6.99 Å)", "energy_meV_per_magnetic_atom": -3.1}, {"order": "spins opposed in half of the La1–La1 pairs at 6.99 Å", "energy_meV_per_magnetic_atom": -1.7}, {"order": "parallel spins", "energy_meV_per_magnetic_atom": 0}, {"order": "no moments", "energy_meV_per_magnetic_atom": 32}]}, "ground_state": {"method": "r²SCAN", "program": "dft", "energy_above_hull_meV_per_atom": 32}, "notes_on_the_results": {"notes": ["By their coarse meshes of k-points, the list's energies can be several meV off.", "The magnetic order is undecided, since the lowest states are too close to rank with confidence. One of them has a net moment of 1.0 μB per formula unit, and the values are for another. Spins are parallel out to 4.29 Å, and opposed in all of the La1–La2 pairs at 4.34 Å and in none at 6.03 Å.", "This is the lowest state found from 11 collinear starts. The list's distances and energies, per magnetic atom, are from rougher runs with fewer k-points, on the structure relaxed from parallel spins. With the full k-points, and relaxed only where that promised a gain, this state lies 3.5 meV per magnetic atom below parallel spins. Relaxing this order promised next to no gain, so its structure is the one to which the parallel start relaxed. The atoms that count as magnetic here are 2/3 of the La."]}}